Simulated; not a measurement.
{"material": "amorphous Ta₀.₈Si₀.₂O₁.₄₆N₀.₆₃ on GaN", "family": "amorphous insulators on GaN and silicon carbide", "design": {"channel": "GaN", "host": "Ta", "guest": "Si", "share": 0.2, "nitrogen": 0.3}, "what": "one cell of amorphous Ta₀.₈Si₀.₂O₁.₄₆N₀.₆₃", "formula": "Ta28N22O51Si7", "method": "Quenched from the melt with the learned potential PET-MAD, which also gave the vibrations, and relaxed with its cell in r²SCAN (our DFT code). The gap with vibrations is from one snapshot, so its difference from the gap at rest is noisy. A gap is at Γ. It passes over one filled level for every 20 anions, and up to as many empty ones that are spread over fewer than ten atoms. The optical permittivity is from r²SCAN in VASP.", "check_against_measurements": {"summary": "Barriers for holes were compared with 18 photoemission values from three groups, mostly of simple oxides on GaN. A change of insulator within one group's values was 0.63 eV off, against 1.03 eV for predicting no change, but among the metal oxides alone it was hardly better than predicting no change. Barriers for electrons failed the same check (1.6 eV off, no better than no change), and oxynitrides, the interface's own dipole and the other properties are unchecked.", "properties": {"barrier for holes": {"bar": "missed, with an error in a change of 0.63 eV, where 0.5 was allowed and predicting no change gives 1.03", "least_change_taken_as_resolved": "0.65 eV"}}, "failed": {"barrier for electrons": "an error in a change of 1.63 eV, against a bar of 0.50 and 1.60 for predicting no change"}}, "known_limit": "Against 12 measured cases on GaN and SiC, ten of this method's conduction edges were within about 0.8 eV, as often high as low. MgO's was about 3 eV too low, and that of an oxide of Al and Ti 1.5 eV too high. So a change in the barrier for electrons between insulators was no better than predicting none.", "caveats": ["By our own rule, a cell is partly crystallised if its cations' strongest Bragg peak is over half a perfect crystal's. Glassy ones have 0.15 to 0.4 of it, and some lie between.", "The hybrid's gaps of these glasses can miss those of real films by about 2 eV either way. Silica's is 9.9 eV against a measured 8.9 (Afanas'ev and Stesmans, 2000), and MgO's barriers on GaN are 2.3 eV for holes and 0.1 for electrons, against a measured 1.2 and 2.8 (Supardan and colleagues, 2019)."], "quench_ps": 13.8, "partly_crystallised": false, "density_g_cm3": 6.583, "optical_permittivity_zz": 4.301, "gap_ev": {"r2scan": 2.843, "hse06": 3.633, "dielectric_dependent_pbe0": 4.247, "dielectric_dependent_pbe0_with_vibrations": 4.159}, "cations": {"Si": {"anions_around": 4.0, "median_bond_angstrom": 1.652}, "Ta": {"anions_around": 5.321, "median_bond_angstrom": 1.969}}, "largest_force_left_ev_angstrom": 0.048, "structure_from_learned_potential": {"lattice_angstrom": [[11.65, 0.0, 0.0], [0.0, 11.65, 0.0], [0.0, 0.0, 11.65]], "sites_fractional": [["Ta", 0.2544, 0.4675, 0.1923], ["O", 0.0129, 0.1116, 0.6061], ["N", 0.5178, 0.1151, 0.0288], ["Ta", 0.9516, 0.4553, 0.1518], ["Ta", 0.8827, 0.1327, 0.5096], ["Ta", 0.5716, 0.5415, 0.7773], ["O", 0.3435, 0.3589, 0.1085], ["Ta", 0.8364, 0.7286, 0.1486], ["Ta", 0.0265, 0.4108, 0.45], ["O", 0.1314, 0.3286, 0.549], ["Si", 0.6323, 0.8847, 0.582], ["N", 0.1658, 0.5757, 0.822], ["O", 0.7598, 0.5997, 0.4115], ["Ta", 0.3672, 0.893, 0.5128], ["Ta", 0.5966, 0.277, 0.591], ["Ta", 0.5743, 0.3607, 0.2989], ["O", 0.5456, 0.4015, 0.7194], ["O", 0.955, 0.633, 0.7529], ["Ta", 0.2902, 0.5668, 0.7001], ["O", 0.4029, 0.2452, 0.8911], ["O", 0.684, 0.3545, 0.0321], ["N", 0.112, 0.0259, 0.2636], ["O", 0.721, 0.9191, 0.0177], ["Ta", 0.41, 0.6448, 0.3209], ["O", 0.1805, 0.6921, 0.6478], ["O", 0.8797, 0.0271, 0.3848], ["Si", 0.2959, 0.2874, 0.8084], ["N", 0.4277, 0.0002, 0.4042], ["O", 0.1771, 0.4048, 0.3398], ["N", 0.4255, 0.6835, 0.1606], ["N", 0.2658, 0.208, 0.4356], ["O", 0.3445, 0.7554, 0.4304], ["O", 0.7451, 0.1651, 0.5743], ["O", 0.6123, 0.7957, 0.8492], ["Ta", 0.6501, 0.5204, 0.0372], ["O", 0.3601, 0.7645, 0.9237], ["O", 0.2555, 0.1409, 0.0256], ["N", 0.2321, 0.6357, 0.2508], ["O", 0.0897, 0.9938, 0.9931], ["Ta", 0.5108, 0.1124, 0.8524], ["O", 0.3279, 0.0981, 0.2112], ["O", 0.6729, 0.0721, 0.8517], ["N", 0.1084, 0.4248, 0.1206], ["O", 0.9446, 0.423, 0.3069], ["Ta", 0.1744, 0.1569, 0.5829], ["O", 0.0663, 0.5745, 0.4413], ["N", 0.9387, 0.8746, 0.1291], ["O", 0.7136, 0.299, 0.2475], ["N", 0.5394, 0.8862, 0.1511], ["Si", 0.7053, 0.7262, 0.3829], ["O", 0.0527, 0.8197, 0.3627], ["N", 0.2295, 0.9933, 0.5207], ["Si", 0.0902, 0.683, 0.7548], ["O", 0.191, 0.3229, 0.8952], ["O", 0.7536, 0.1338, 0.0944], ["Ta", 0.2665, 0.0672, 0.3651], ["N", 0.3968, 0.47, 0.332], ["O", 0.0772, 0.8053, 0.8171], ["O", 0.6754, 0.588, 0.6472], ["O", 0.5207, 0.5318, 0.9402], ["N", 0.5689, 0.7063, 0.324], ["N", 0.2549, 0.1884, 0.712], ["Ta", 0.6243, 0.0154, 0.1175], ["N", 0.9678, 0.6306, 0.2053], ["N", 0.4362, 0.9758, 0.8308], ["O", 0.9117, 0.4695, 0.5506], ["O", 0.3207, 0.4134, 0.7503], ["O", 0.6299, 0.06, 0.2775], ["Ta", 0.2881, 0.7172, 0.0591], ["Ta", 0.464, 0.8159, 0.801], ["Ta", 0.9657, 0.9292, 0.2813], ["Ta", 0.3927, 0.2037, 0.0917], ["N", 0.6708, 0.681, 0.1069], ["O", 0.8808, 0.7325, 0.9634], ["Si", 0.5652, 0.0635, 0.3978], ["Ta", 0.0125, 0.8557, 0.9622], ["N", 0.2661, 0.5535, 0.0358], ["Ta", 0.7503, 0.4966, 0.5407], ["O", 0.2743, 0.8828, 0.1226], ["Ta", 0.195, 0.017, 0.1147], ["O", 0.4798, 0.2508, 0.2322], ["N", 0.7238, 0.5412, 0.8668], ["O", 0.7309, 0.3617, 0.6331], ["Si", 0.7573, 0.2673, 0.1147], ["O", 0.584, 0.4757, 0.1896], ["O", 0.7171, 0.9089, 0.6885], ["Ta", 0.1517, 0.4675, 0.9503], ["O", 0.8884, 0.3139, 0.1058], ["N", 0.8006, 0.7966, 0.2938], ["O", 0.5695, 0.1986, 0.438], ["O", 0.9836, 0.475, 0.9386], ["O", 0.4399, 0.3354, 0.5363], ["O", 0.536, 0.1736, 0.6961], ["O", 0.6339, 0.9908, 0.4932], ["Ta", 0.7372, 0.9263, 0.8564], ["O", 0.895, 0.9349, 0.8631], ["O", 0.6869, 0.781, 0.5092], ["O", 0.2823, 0.5149, 0.5442], ["Ta", 0.8744, 0.5867, 0.8892], ["Ta", 0.0833, 0.6677, 0.3147], ["Si", 0.5594, 0.7488, 0.1758], ["N", 0.4335, 0.6423, 0.7361], ["N", 0.488, 0.8623, 0.6254], ["O", 0.632, 0.4122, 0.4515], ["O", 0.1238, 0.7519, 0.029], ["O", 0.9342, 0.2636, 0.4448], ["O", 0.8266, 0.5436, 0.0685], ["Ta", 0.3128, 0.3836, 0.4549]]}, "structure_after_r2scan": {"lattice_angstrom": [[11.667, 0.067, -0.025], [0.067, 11.847, -0.041], [-0.025, -0.041, 11.657]], "sites_fractional": [["Ta", 0.2569, 0.4703, 0.1888], ["O", 0.0239, 0.12, 0.5989], ["N", 0.5165, 0.1135, 0.0246], ["Ta", 0.9529, 0.4515, 0.1402], ["Ta", 0.8926, 0.1388, 0.504], ["Ta", 0.5697, 0.5429, 0.769], ["O", 0.3439, 0.3581, 0.1119], ["Ta", 0.8271, 0.7123, 0.1353], ["Ta", 0.0286, 0.4124, 0.4398], ["O", 0.1362, 0.3366, 0.542], ["Si", 0.639, 0.8765, 0.5864], ["N", 0.1604, 0.5797, 0.825], ["O", 0.7479, 0.589, 0.4033], ["Ta", 0.3757, 0.894, 0.5152], ["Ta", 0.5972, 0.2746, 0.5867], ["Ta", 0.5719, 0.3704, 0.2931], ["O", 0.5452, 0.405, 0.713], ["O", 0.9517, 0.6387, 0.7526], ["Ta", 0.2883, 0.5727, 0.703], ["O", 0.4035, 0.2453, 0.8909], ["O", 0.6791, 0.3558, 0.0264], ["N", 0.1529, 0.0375, 0.2778], ["O", 0.7148, 0.9242, 0.0196], ["Ta", 0.3974, 0.6477, 0.3241], ["O", 0.1773, 0.6961, 0.6549], ["O", 0.8844, 0.0296, 0.3834], ["Si", 0.2983, 0.296, 0.8103], ["N", 0.4457, 0.9845, 0.405], ["O", 0.1785, 0.4114, 0.3377], ["N", 0.4195, 0.6859, 0.1619], ["N", 0.2737, 0.2174, 0.433], ["O", 0.3399, 0.7557, 0.4371], ["O", 0.7558, 0.1668, 0.5702], ["O", 0.6096, 0.7995, 0.8547], ["Ta", 0.6452, 0.5171, 0.0306], ["O", 0.356, 0.7653, 0.9222], ["O", 0.2528, 0.1489, 0.04], ["N", 0.2291, 0.6373, 0.2526], ["O", 0.0892, 0.9859, 0.0186], ["Ta", 0.5088, 0.1121, 0.8503], ["O", 0.3604, 0.0857, 0.2089], ["O", 0.6711, 0.071, 0.8461], ["N", 0.1113, 0.4258, 0.1171], ["O", 0.9488, 0.4198, 0.2956], ["Ta", 0.1846, 0.1657, 0.5785], ["O", 0.0588, 0.5786, 0.427], ["N", 0.9204, 0.8634, 0.1343], ["O", 0.7113, 0.3078, 0.2416], ["N", 0.541, 0.8856, 0.1528], ["Si", 0.6913, 0.7133, 0.3861], ["O", 0.0343, 0.8193, 0.3578], ["N", 0.2507, 0.0076, 0.5241], ["Si", 0.0862, 0.6875, 0.761], ["O", 0.1919, 0.3243, 0.8975], ["O", 0.7439, 0.1381, 0.0936], ["Ta", 0.2893, 0.0747, 0.3654], ["N", 0.3954, 0.4752, 0.332], ["O", 0.072, 0.8056, 0.8285], ["O", 0.6748, 0.5829, 0.6403], ["O", 0.5192, 0.5294, 0.9323], ["N", 0.5591, 0.706, 0.3239], ["N", 0.2628, 0.2043, 0.7066], ["Ta", 0.6197, 0.0152, 0.1206], ["N", 0.9586, 0.6222, 0.1988], ["N", 0.4329, 0.9774, 0.828], ["O", 0.9134, 0.4722, 0.5423], ["O", 0.3219, 0.4251, 0.7642], ["O", 0.6425, 0.0503, 0.2829], ["Ta", 0.2853, 0.7211, 0.0583], ["Ta", 0.4634, 0.8194, 0.8032], ["Ta", 0.9058, 0.8947, 0.2933], ["Ta", 0.3953, 0.2031, 0.0946], ["N", 0.6631, 0.6765, 0.1087], ["O", 0.8758, 0.7295, 0.9656], ["Si", 0.5787, 0.0508, 0.4048], ["Ta", 0.0102, 0.8587, 0.975], ["N", 0.267, 0.5544, 0.037], ["Ta", 0.7515, 0.4897, 0.5366], ["O", 0.2787, 0.8759, 0.1256], ["Ta", 0.2104, 0.0179, 0.1287], ["O", 0.4842, 0.2547, 0.2345], ["N", 0.7214, 0.547, 0.8615], ["O", 0.732, 0.3598, 0.6288], ["Si", 0.753, 0.2695, 0.1106], ["O", 0.5772, 0.4793, 0.1812], ["O", 0.7253, 0.8951, 0.6933], ["Ta", 0.1554, 0.47, 0.9488], ["O", 0.8835, 0.3146, 0.0969], ["N", 0.787, 0.7853, 0.2975], ["O", 0.5686, 0.1813, 0.4485], ["O", 0.9842, 0.4806, 0.9434], ["O", 0.4458, 0.3403, 0.5294], ["O", 0.5394, 0.1795, 0.6978], ["O", 0.6521, 0.981, 0.4991], ["Ta", 0.7349, 0.9275, 0.8587], ["O", 0.8921, 0.9358, 0.8771], ["O", 0.6862, 0.7707, 0.5115], ["O", 0.2827, 0.5147, 0.5504], ["Ta", 0.8731, 0.5871, 0.8854], ["Ta", 0.0756, 0.6715, 0.3048], ["Si", 0.5516, 0.7485, 0.1777], ["N", 0.4333, 0.6465, 0.7334], ["N", 0.4958, 0.8606, 0.6288], ["O", 0.6363, 0.402, 0.4462], ["O", 0.1173, 0.7504, 0.0413], ["O", 0.9395, 0.269, 0.4383], ["O", 0.8197, 0.543, 0.0614], ["Ta", 0.3118, 0.3861, 0.4558]]}, "run_times": ["r²SCAN and HSE06 on the channel's crystal in our DFT code (4 atoms): 11 s on 16 vCPUs (Intel Xeon).", "melt, quench and vibrations of the glass with PET-MAD, 6 runs (108 atoms): 2,252 to 3,412 s each on 4 vCPUs (AMD EPYC).", "r²SCAN relaxation of the glass in our DFT code, 6 runs (108 atoms): 176 to 829 s each on 16 vCPUs (AMD EPYC, Intel Xeon).", "levels of the glass in our DFT code, once with HSE06 and twice with dielectric-dependent PBE0, 6 runs (108 atoms): 204 to 554 s each on 16 vCPUs (AMD EPYC, Intel Xeon).", "melt and quench of the insulator on the channel with PET-MAD, 10 runs (284 atoms): 505 to 2,742 s each on 16 vCPUs (AMD EPYC, Intel Xeon).", "r²SCAN relaxation of the stack in our DFT code, 10 runs (374 atoms): 469 to 1,177 s each on 16 vCPUs (Intel Xeon)."]}